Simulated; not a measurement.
{"material": "amorphous Ta₄₃Zr₂₇Bi₂₄Ga₆ oxide", "family": "optical oxide films and glasses", "design": {"base": "Ta", "second": "Bi", "second_percent": 24, "third": "Zr", "third_percent": 27, "fourth": "Ga", "fourth_percent": 6}, "nominal_atomic_percent": {"Bi": 7.83, "Ga": 1.96, "O": 67.37, "Ta": 14.03, "Zr": 8.81}, "method": "The learned potential PET-MAD-S 1.6 cooled 6 melts of about 101 atoms (starting temperature 4200 to 4500 K) at 92 to 99 K/ps, with its pressure corrected to DFT's, to 45% of their starting temperature, and then to 300 K in a few ps. r²SCAN+rVV10 then relaxed each glass's atoms and volume at 0 K. Springs kept the hot anions from pairing. So fast a quench leaves more disorder than a real glass has, and the composition may really crystallise or unmix. VASP then calculated the cells in r²SCAN+rVV10 at one k-point, without spin. A cell counts as relaxed if no force is over 0.15 eV/Å. A learned potential proposes how the ions follow a strain or a field, and directions in which it slides are pinned. That can leave one cell's modulus a fifth too high. The moduli are Voigt's averages, an upper bound. Neighbours are counted within 1.32 times the cation's usual distance to its three nearest anions, and their means are over the cations. The mean bond length averages each kind of bond's median. The formation energy is from the elements' crystals and molecules, whose runs had their own cutoff and k-meshes, with no correction. The electrons' responses are plain r²SCAN's. ε∞ and the Born charges are from our DFT code, by perturbation theory on a 3×3×3 mesh, and the ions' part of κ from its r²SCAN+rVV10 forces at one k-point. For the charges and the ions' part, our DFT code first relaxed each cell's atoms and volume again, in r²SCAN+rVV10. ε∞, the other values and any relaxed structure shown are of the cells as VASP had relaxed them. The spectrum is VASP's, of independent electrons on a 2×2×2 mesh, with the empty bands raised by HSE06's shift. Tauc's line is fitted where α is 30,000 to 200,000 per cm, and no gap is given where it ends well below the cells' lowest transitions. The index is at 633 nm, from our DFT code's ε∞, with that spectrum's dispersion.", "check_against_measurements": {"summary": "Against measurements on dense films and bulk glasses of oxides and oxynitrides, this method's mean error, and its root-mean-square error in a change, were: density 1% low and 5% (45 cases); Young's modulus 18% low and 21% (29 cases); index 1% high and 3% (34 cases); dielectric constant κ 3% low and 37% (76 cases); Tauc gap 13% low and 23% (31 cases, and 1 with no value). Over amorphous materials of all sorts, they were 1% high and 2% for 50 bond lengths, and 1% high and 13% for 53 coordination numbers. No formation energy or thermal conductivity was compared. Those cases had ε∞, the Born charges and the forces from VASP, so the index and κ with our DFT code's haven't been compared with measurements.", "properties": {"density": {"bar": "met", "least_change_taken_as_resolved": "12%"}, "Young's modulus": {"bar": "missed, with an error in a change of 21% (23% among films), against a bar of 11% and 64% for predicting no change", "least_change_taken_as_resolved": "26%"}, "refractive index": {"bar": "missed, with an error in a change of 4.1% among films, against a bar of 3.5% and 19% for predicting no change", "least_change_taken_as_resolved": "7%"}, "dielectric constant κ": {"bar": "missed, with an error in a change of 37% (45% among films), against a bar of 15% and 90% for predicting no change", "least_change_taken_as_resolved": "57%"}, "Tauc gap": {"bar": "missed, with an error in a change of 23%, against a bar of 9% and 39% for predicting no change", "least_change_taken_as_resolved": "26%"}, "mean bond length": {"bar": "missed, with an error in a change of 2.7% among films, against a bar of 2% and 22% for predicting no change", "least_change_taken_as_resolved": "4%"}, "mean coordination number": {"bar": "missed, with an error in a change of 13% (15% among films), against a bar of 10% and 69% for predicting no change", "least_change_taken_as_resolved": "17%"}}}, "density_g_per_cm3": {"mean": 7.283, "standard_error": 0.092, "cells": 6}, "youngs_modulus_gpa": {"mean": 87.384, "standard_error": 4.827, "cells": 6}, "refractive_index": {"mean": 2.186, "standard_error": 0.023, "cells": 4}, "static_dielectric_constant": {"mean": 23.115, "standard_error": 2.039, "cells": 4}, "tauc_gap_ev": {"mean": 4.303, "standard_error": 0.031, "cells": 4}, "mean_coordination": {"mean": 5.868, "standard_error": 0.056, "cells": 6}, "mean_bond_length_angstrom": {"mean": 2.095, "standard_error": 0.004, "cells": 6}, "formation_energy_ev_per_atom": {"mean": -2.824, "standard_error": 0.01, "cells": 6}, "reuss_lower_bound_on_youngs_modulus_gpa": 67.872, "neighbours": {"Bi": {"O": {"number": 5.681, "median_distance_angstrom": 2.319}}, "Ga": {"O": {"number": 4.417, "median_distance_angstrom": 1.877}}, "O": {"Bi": {"number": 0.656, "median_distance_angstrom": 2.319}, "Ga": {"number": 0.13, "median_distance_angstrom": 1.877}, "Ta": {"number": 1.209, "median_distance_angstrom": 1.974}, "Zr": {"number": 0.845, "median_distance_angstrom": 2.129}}, "Ta": {"O": {"number": 5.788, "median_distance_angstrom": 1.974}}, "Zr": {"O": {"number": 6.491, "median_distance_angstrom": 2.129}}}, "spectrum": {"note": "Near and below the gap it includes the defect states that so fast a quench leaves.", "photon_energy_ev": [3.3, 3.8, 4.3, 4.8, 5.3, 5.8, 6.3, 6.8, 7.3], "epsilon_2": [0.0, 0.0, 0.005, 0.527, 1.78, 3.602, 5.3, 6.243, 6.366]}, "notes_on_the_results": {"remarks": ["HSE06's highest filled and lowest empty levels at Γ, which may be a defect's, lie 4.43, 4.36, 4.44, 4.26 eV apart in the cells. It puts the six levels on each side of the gap 0.92 eV further apart, on average, than r²SCAN does.", "Tauc's line is fitted to the cells' mean r²SCAN spectrum of independent electrons, raised by that much, where α is 30,000 to 200,000 cm⁻¹. α first reaches 10,000 cm⁻¹ at 4.60 eV and 100,000 cm⁻¹ at 5.10 eV.", "The cells' own indices are 2.196, 2.205, 2.117, 2.223, and those cells' mean density is 7.284 g/cm³."]}, "run_times": ["r²SCAN response to a field in our DFT code, 8 runs (101 atoms): 39 to 47 s each on one H100.", "r²SCAN+rVV10 relaxation in our DFT code, 4 runs (101 atoms): 58 to 190 s each on 8 vCPUs (AMD EPYC, Intel Xeon).", "r²SCAN+rVV10 force constants in our DFT code, along moves proposed by the learned potential PET-MAD-S 1.6, 4 runs (101 atoms): 171 to 1,457 s each on 8 vCPUs (AMD EPYC, Intel Xeon)."]}